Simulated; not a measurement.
{"material": "amorphous SiO₂/largely crystalline HfO₂ with an oxide layer of 75% Tc and 25% Ge", "family": "dipole layers between amorphous silica and largely crystalline hafnia", "design": {"dopant": "Ge", "codopant": "Tc", "share": 75}, "added_cations_1e14_per_cm2": {"Ge": 1.81, "Tc": 5.44}, "method": "Learned potentials made this structure. NEP89 quenched the two films, and PET-MAD relaxed them, and then, with every mass set to 25 u, melted the middle of the stack at 5000 K, held it at 3200 K for 4.5 ps, cooled it to 1400 K in 9 ps and then to 100 K, and relaxed it. r²SCAN at 500 eV (PAW, Γ point, dipole correction) then relaxed it for up to 12 steps, towards 0.12 eV/Å. Atoms tagged 0 stayed where the potentials put them, and those tagged 2 moved as one body. The undoped stacks' and crystalline oxides' values were calculated beforehand in the DFT code, with the same PAW files. A threshold shift is the vacuum step of a blank, which is the same stack with a layer of HfO₂, less this stack's. In trials with Tc alone, no chain of bonds joined the silica to the hafnia in 8 of 11 cells. The shift of such a cell is that of two separate faces with the oxide between them, and not of a bonded gate stack.", "check_against_measurements": "This method missed its check: for six elements, differences between mean shifts were 0.32 V off, where 0.25 was allowed and predicting no change gives 0.44. That supports a large change's direction, and not its size. The other quantities are unchecked. No measured shift was compared for Ge. No measured shift was compared for Tc.", "limits": "There is no silicon channel, gate metal or fixed charge, and the layer was put at the interface by hand. The potentials have no explicit long-range electrostatics. PET-MAD's energies favour large dipoles more than r²SCAN's do, so it probably exaggerates differences between layers. The slab's free faces can set its gap. The melt's height is fixed by an assumed volume for each oxide, which the added thickness mostly repeats.", "note": "This is one small glass. Its step scatters from glass to glass by 0.6 to 1.2 V, depending on the layer, so only the mean of many is a prediction. A state's shares are as the DFT code divides it among the atoms, and another division would give other shares.", "zero_of_the_shifts": "The blank only adds HfO₂ to HfO₂, which should shift nothing, yet its vacuum step lies 0.26 ± 0.05 V from that of the stack with no layer, for an unknown cause. So the zero of these shifts is unsure by about that much, and those from the blank were mostly more negative than the measured ones.", "r2SCAN": {"vacuum_step_hafnia_less_silica_eV": -1.546, "slab_gap_eV": 0.997, "highest_filled_state_shares": {"O": 0.95, "Si": 0.0, "Hf": 0.05, "Ge": 0.0, "Tc": 0.0}, "lowest_empty_state_shares": {"O": 0.46, "Si": 0.0, "Hf": 0.04, "Ge": 0.0, "Tc": 0.5}, "threshold_shift_V": 0.157, "largest_force_left_eV_per_angstrom": 0.193, "dopants": {"Ge": {"effective_coordination_number": 4.37, "oxygen_bond_angstrom": 1.79, "share_of_its_oxygens_on_Si": 0.0, "share_of_its_oxygens_on_Hf": 0.78}, "Tc": {"effective_coordination_number": 4.28, "oxygen_bond_angstrom": 1.749, "share_of_its_oxygens_on_Si": 0.0, "share_of_its_oxygens_on_Hf": 0.64}}, "Si_O_Si_bridges": 48, "oxygens_on_one_Si": 0, "O_O_bonds": 0}, "structure_from_the_learned_potentials": {"cell_angstrom": [10.5, 10.5, 32.0], "elements": "O O O Si O O Si Si O O O O O O Si O O Si Si O O O Si O O Si Si Si Si O O O Si Si O O O O O O O O O Si O Si O O O O O O Si Si Si O Si O Si O Si O O Si O Si Si O O O O O O O Hf O O O Hf O O O Hf O O O O Hf Hf Hf O Hf Hf Hf O Hf Hf O Hf O Hf Hf O O O Hf Hf O O O O O Hf O O O Hf O O O Hf Hf O Hf O Hf Hf O O O O O O O O O Hf O O O O O O O Ge O Tc O Tc O O O Tc O O O O O O O O Ge O O O O O O O O O Tc O Tc O Tc O", "tags": "001010111011001110000110000011110101011110001100110011000111111100001100212122211211121222112121112111212212211112122212222121111112221122221212111111111111111111111111111111111", "positions_angstrom": [[1.993, 1.491, 9.077], [4.124, 2.274, 7.68], [2.127, 8.774, 12.62], [9.264, 4.665, 6.155], [8.801, 9.23, 10.456], [5.684, 2.677, 5.648], [4.703, 10.07, 9.712], [3.766, 3.979, 11.385], [7.891, 1.097, 10.317], [8.797, 4.752, 7.71], [7.389, 8.147, 12.375], [0.912, 5.714, 9.851], [2.145, 7.383, 8.14], [10.11, 0.345, 8.832], [6.477, 5.243, 10.808], [10.033, 8.794, 12.684], [3.533, 3.621, 9.836], [0.971, 0.713, 8.069], [4.201, 2.12, 6.074], [4.209, 0.537, 5.712], [8.827, 8.846, 6.165], [3.722, 2.614, 12.246], [8.638, 10.464, 9.426], [0.707, 1.694, 6.786], [6.186, 9.282, 6.144], [2.077, 8.446, 6.907], [9.853, 7.606, 6.475], [4.667, 9.713, 6.533], [4.662, 1.355, 11.908], [4.715, 8.042, 12.333], [7.878, 5.043, 11.618], [5.213, 4.648, 11.602], [0.854, 7.152, 9.104], [8.99, 3.858, 11.428], [7.365, 2.613, 7.779], [6.191, 6.787, 10.504], [4.688, 10.034, 8.121], [3.443, 9.303, 10.405], [0.711, 6.576, 12.374], [0.829, 8.224, 10.34], [4.079, 0.054, 12.66], [10.065, 7.369, 8.101], [2.804, 2.816, 5.501], [7.881, 3.848, 8.697], [4.669, 1.088, 10.286], [7.695, 1.369, 11.925], [1.689, 9.894, 7.512], [1.978, 3.761, 7.778], [0.014, 4.185, 11.798], [6.599, 4.557, 9.344], [3.549, 8.567, 6.232], [7.71, 10.076, 8.168], [3.559, 9.152, 12.038], [1.071, 5.33, 11.438], [2.926, 2.761, 8.647], [8.186, 3.61, 5.482], [1.425, 3.113, 6.393], [5.996, 9.352, 10.412], [8.608, 9.171, 12.072], [8.197, 0.077, 12.726], [6.072, 8.081, 11.436], [8.615, 2.605, 12.344], [6.174, 1.686, 12.314], [0.804, 8.122, 11.973], [9.304, 6.249, 5.739], [7.235, 2.443, 6.157], [7.643, 9.903, 6.558], [7.726, 0.898, 5.866], [8.929, 3.459, 9.858], [2.583, 4.955, 11.816], [0.268, 4.088, 5.822], [0.856, 7.983, 5.924], [8.327, 4.824, 26.465], [1.753, 8.712, 22.437], [1.783, 3.072, 26.089], [9.616, 1.343, 22.913], [8.325, 1.325, 26.461], [0.312, 10.073, 24.704], [9.698, 8.322, 24.99], [3.447, 0.523, 20.488], [4.992, 5.988, 20.289], [0.31, 3.074, 24.702], [2.596, 5.923, 18.775], [6.637, 6.798, 16.01], [9.572, 8.455, 22.94], [3.035, 10.08, 24.506], [4.123, 3.313, 21.236], [1.784, 10.073, 26.091], [1.784, 6.571, 26.085], [7.035, 6.572, 26.093], [6.577, 3.906, 22.556], [3.324, 10.096, 22.327], [4.45, 8.324, 24.988], [0.112, 10.089, 22.226], [3.078, 8.325, 26.457], [5.556, 7.916, 21.117], [8.628, 6.765, 22.202], [8.954, 4.839, 17.631], [7.031, 3.072, 26.09], [4.321, 1.31, 22.822], [2.44, 2.83, 22.334], [7.924, 4.197, 19.282], [0.635, 1.324, 26.517], [9.163, 3.238, 20.563], [3.078, 4.822, 26.456], [9.698, 1.323, 24.99], [0.172, 4.675, 20.944], [5.887, 8.326, 26.518], [5.56, 3.072, 24.7], [9.306, 10.303, 20.784], [4.445, 8.332, 22.759], [4.168, 5.139, 22.828], [8.376, 2.789, 22.374], [3.036, 6.574, 24.502], [9.972, 7.547, 17.43], [5.562, 6.574, 24.703], [4.445, 1.322, 24.99], [0.637, 4.825, 26.515], [6.425, 7.667, 18.78], [8.286, 10.073, 24.506], [7.033, 10.073, 26.09], [9.696, 4.823, 24.99], [8.328, 8.323, 26.463], [5.168, 1.618, 20.599], [0.637, 8.32, 26.516], [1.97, 6.636, 22.536], [7.602, 4.929, 15.961], [9.277, 4.696, 22.747], [6.398, 4.32, 17.567], [1.481, 4.647, 22.738], [2.459, 6.113, 20.711], [8.284, 6.573, 24.507], [0.312, 6.572, 24.696], [5.886, 4.823, 26.514], [8.295, 2.349, 18.165], [5.766, 10.012, 20.88], [4.449, 4.822, 24.986], [5.884, 1.322, 26.516], [3.031, 3.068, 24.503], [3.077, 1.324, 26.466], [1.36, 3.119, 20.748], [8.282, 3.076, 24.506], [0.61, 5.316, 18.888], [5.564, 10.074, 24.697], [4.904, 3.352, 17.782], [8.562, 5.734, 20.35], [10.407, 5.98, 17.09], [4.15, 6.848, 17.473], [2.508, 2.772, 15.586], [1.7, 0.909, 22.544], [1.956, 8.003, 18.507], [5.178, 1.855, 18.616], [5.672, 7.631, 17.242], [0.133, 6.614, 21.684], [6.206, 3.683, 20.162], [9.653, 5.646, 15.527], [7.166, 1.418, 21.358], [1.133, 10.004, 20.15], [10.021, 0.187, 17.707], [2.134, 3.986, 14.486], [7.759, 0.417, 16.226], [7.588, 10.167, 20.808], [3.628, 4.308, 18.463], [7.466, 10.222, 18.923], [1.61, 5.94, 16.738], [6.499, 6.322, 22.129], [2.34, 1.284, 14.832], [5.395, 9.199, 16.751], [3.809, 8.558, 20.104], [7.542, 8.383, 21.283], [1.402, 2.878, 16.862], [5.4, 4.806, 21.598], [4.256, 2.971, 16.163], [8.417, 0.668, 17.743], [7.2, 3.721, 14.732], [2.512, 9.504, 19.249], [2.869, 10.484, 17.943]]}, "structure_after_r2SCAN": {"cell_angstrom": [10.5, 10.5, 32.0], "elements": "O O O Si O O Si Si O O O O O O Si O O Si Si O O O Si O O Si Si Si Si O O O Si Si O O O O O O O O O Si O Si O O O O O O Si Si Si O Si O Si O Si O O Si O Si Si O O O O O O O Hf O O O Hf O O O Hf O O O O Hf Hf Hf O Hf Hf Hf O Hf Hf O Hf O Hf Hf O O O Hf Hf O O O O O Hf O O O Hf O O O Hf Hf O Hf O Hf Hf O O O O O O O O O Hf O O O O O O O Ge O Tc O Tc O O O Tc O O O O O O O O Ge O O O O O O O O O Tc O Tc O Tc O", "tags": "001010111011001110000110000011110101011110001100110011000111111100001100212122211211121222112121112111212212211112122212222121111112221122221212111111111111111111111111111111111", "positions_angstrom": [[1.993, 1.491, 9.077], [4.124, 2.274, 7.68], [2.122, 8.705, 12.631], [9.264, 4.665, 6.155], [8.802, 9.229, 10.462], [5.684, 2.677, 5.648], [4.688, 10.07, 9.71], [3.774, 3.974, 11.384], [7.893, 1.089, 10.327], [8.797, 4.752, 7.71], [7.374, 8.178, 12.388], [0.913, 5.708, 9.847], [2.145, 7.383, 8.14], [10.11, 0.345, 8.832], [6.479, 5.254, 10.799], [10.023, 8.751, 12.701], [3.535, 3.614, 9.84], [0.971, 0.713, 8.069], [4.201, 2.12, 6.074], [4.209, 0.537, 5.712], [8.827, 8.846, 6.165], [3.722, 2.621, 12.263], [8.641, 10.46, 9.423], [0.707, 1.694, 6.786], [6.186, 9.282, 6.144], [2.077, 8.446, 6.907], [9.853, 7.606, 6.475], [4.667, 9.713, 6.533], [4.631, 1.34, 11.919], [4.713, 8.06, 12.345], [7.894, 5.067, 11.589], [5.223, 4.64, 11.589], [0.854, 7.152, 9.104], [8.976, 3.853, 11.417], [7.365, 2.613, 7.779], [6.184, 6.799, 10.521], [4.688, 10.034, 8.121], [3.433, 9.29, 10.404], [0.678, 6.532, 12.371], [0.819, 8.209, 10.353], [3.996, 0.058, 12.667], [10.065, 7.369, 8.101], [2.804, 2.816, 5.501], [7.881, 3.848, 8.697], [4.638, 1.081, 10.298], [7.683, 1.357, 11.927], [1.689, 9.894, 7.512], [1.978, 3.761, 7.778], [0.011, 4.144, 11.766], [6.604, 4.572, 9.338], [3.549, 8.567, 6.232], [7.71, 10.076, 8.168], [3.533, 9.141, 12.035], [1.067, 5.299, 11.425], [2.926, 2.761, 8.647], [8.186, 3.61, 5.482], [1.425, 3.113, 6.393], [5.985, 9.362, 10.419], [8.615, 9.17, 12.076], [8.252, 0.091, 12.73], [6.065, 8.097, 11.441], [8.54, 2.639, 12.366], [6.153, 1.599, 12.333], [0.788, 8.08, 11.979], [9.304, 6.249, 5.739], [7.235, 2.443, 6.157], [7.643, 9.903, 6.558], [7.726, 0.898, 5.866], [8.913, 3.43, 9.858], [2.584, 4.95, 11.814], [0.268, 4.088, 5.822], [0.856, 7.983, 5.924], [7.101, 4.709, 26.447], [0.492, 8.587, 22.506], [0.557, 2.956, 26.071], [8.394, 1.258, 22.897], [7.099, 1.21, 26.443], [-0.914, 9.958, 24.686], [8.472, 8.207, 24.972], [2.189, 0.459, 20.4], [3.633, 5.931, 20.298], [-0.916, 2.959, 24.684], [1.413, 5.841, 18.782], [5.432, 6.929, 16.049], [8.312, 8.34, 22.918], [1.808, 9.964, 24.488], [2.895, 3.208, 21.207], [0.558, 9.958, 26.073], [0.558, 6.456, 26.067], [5.808, 6.457, 26.075], [5.308, 3.767, 22.564], [2.092, 9.913, 22.297], [3.224, 8.209, 24.969], [-1.138, 9.983, 22.25], [1.852, 8.209, 26.439], [4.279, 7.839, 21.085], [7.411, 6.666, 22.152], [7.833, 4.716, 17.578], [5.805, 2.957, 26.072], [3.082, 1.179, 22.751], [1.218, 2.701, 22.325], [6.754, 4.097, 19.216], [-0.591, 1.208, 26.499], [7.945, 3.145, 20.533], [1.852, 4.707, 26.438], [8.472, 1.208, 24.972], [-1.012, 4.559, 20.931], [4.661, 8.211, 26.5], [4.334, 2.956, 24.681], [8.061, 10.199, 20.807], [3.279, 8.216, 22.803], [2.941, 5.01, 22.798], [7.15, 2.7, 22.354], [1.81, 6.459, 24.483], [8.776, 7.512, 17.907], [4.336, 6.459, 24.685], [3.219, 1.207, 24.972], [-0.589, 4.71, 26.497], [4.948, 7.721, 18.802], [7.06, 9.958, 24.488], [5.807, 9.958, 26.072], [8.47, 4.708, 24.972], [7.102, 8.208, 26.445], [3.958, 1.53, 20.612], [-0.589, 8.205, 26.498], [0.719, 6.516, 22.548], [6.426, 5.042, 15.979], [8.026, 4.596, 22.713], [5.218, 4.298, 17.56], [0.241, 4.514, 22.739], [1.178, 5.946, 20.718], [7.058, 6.458, 24.489], [-0.914, 6.457, 24.678], [4.66, 4.707, 26.496], [7.029, 2.231, 18.089], [4.533, 9.935, 20.837], [3.223, 4.707, 24.967], [4.658, 1.207, 26.498], [1.805, 2.953, 24.484], [1.851, 1.209, 26.447], [0.156, 2.99, 20.734], [7.056, 2.961, 24.488], [-0.57, 5.231, 18.904], [4.338, 9.959, 24.679], [3.743, 3.288, 17.766], [7.341, 5.642, 20.276], [9.179, 6.054, 17.218], [2.928, 6.631, 17.299], [1.555, 2.772, 15.354], [0.488, 0.769, 22.471], [1.073, 7.972, 18.563], [4.014, 1.816, 18.647], [4.314, 7.638, 17.204], [-1.106, 6.5, 21.683], [4.995, 3.693, 20.151], [8.325, 6.083, 15.679], [5.948, 1.338, 21.307], [-0.172, 9.876, 20.105], [8.84, 0.129, 17.708], [1.384, 4.099, 14.336], [6.606, 0.216, 16.177], [6.351, 10.055, 20.769], [2.424, 4.22, 18.395], [6.28, 10.111, 18.884], [0.355, 6.07, 16.786], [5.262, 6.187, 22.071], [1.399, 1.353, 14.469], [3.882, 9.175, 16.716], [2.423, 8.582, 20.47], [6.284, 8.265, 21.23], [0.339, 2.852, 16.526], [4.189, 4.716, 21.562], [3.234, 2.833, 16.13], [7.224, 0.548, 17.694], [6.226, 3.919, 14.644], [1.294, 9.586, 19.281], [1.494, 10.534, 17.922]]}, "run_times": ["melt and quench of 2 cells with the learned potential PET-MAD, 64 runs (177 atoms): 2,318 to 9,558 s each on 4 vCPUs (AMD EPYC, Intel Xeon).", "r²SCAN relaxation, 124 runs (177 atoms): 171 to 2,116 s each on 16 vCPUs (AMD EPYC, Intel Xeon).", "HSE06 single point, 3 runs (177 atoms): 938 to 993 s each on 16 vCPUs (AMD EPYC)."]}